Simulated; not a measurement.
{"formula": "Pb2V2O7", "space_group": "P2_1/c", "property": "effective masses", "method": {"name": "r²SCAN without spin–orbit coupling or phonons, as the bare bands' conductivity masses, averaged over each edge's carriers at 300 K", "program": "The DFT code and BoltzTraP2 26.3.1"}, "notes": ["A carrier's mass is the harmonic mean over directions.", "The distance to the next band is the least at one k-point, among the states within 0.1 eV of the edge.", "Spin–orbit coupling on its heavy atoms can change the masses markedly.", "Values are capped at 50 mₑ. A heavier mass is only rough, and the interpolation's noise can make it far too light.", "Coordinates of k are in the reciprocal axes of the conventional cell.", "The remaining notes are on the crystal's structure and ground state.", "In our tests on thirteen oxides of pentavalent V, the gap in r²SCAN was from 13% narrower than the measured one to 30% wider, and more often wider."], "caution": "Some of these results are doubtful; see the notes after them.", "values": {"electron_mass_mₑ": 5.3, "electron_masses_by_direction_mₑ": {"at 6° from a": 3.4, "along b": 5.6, "at 6° from the normal to the ab plane": 10}, "electron_density_of_states_mass_mₑ": 6.4, "effective_density_of_conduction_states_at_300_K_per_cm3": 4.1e+20, "conduction_bottom_at": "near k = (0.43, 0, −0.36)", "distance_to_the_next_conduction_band_eV": 0.0, "hole_mass_mₑ": 4.1, "hole_masses_by_direction_mₑ": {"at 3° from c": 1.9, "along b": 5.1, "at 3° from the normal to the bc plane": "over 50"}, "hole_density_of_states_mass_mₑ": 6.1, "effective_density_of_valence_states_at_300_K_per_cm3": 3.8e+20, "valence_top_at": "near k = (0.3, 0, 0.04)", "distance_to_the_next_valence_band_eV": 0.0}, "structure": {"cell": {"a": 7.126, "b": 7.177, "c": 13.462, "beta": 106.56}, "sites": [["Pb", "4e", 0.0541, 0.0944, 0.3686], ["Pb", "4e", 0.3314, 0.1817, 0.1572], ["V", "4e", 0.2034, 0.5601, 0.3908], ["V", "4e", 0.3837, 0.6793, 0.0844], ["O", "4e", 0.0019, 0.1921, 0.1604], ["O", "4e", 0.1544, 0.1211, 0.9603], ["O", "4e", 0.2151, 0.5023, 0.0485], ["O", "4e", 0.2736, 0.02, 0.7915], ["O", "4e", 0.2956, 0.673, 0.6559], ["O", "4e", 0.399, 0.09, 0.3464], ["O", "4e", 0.399, 0.7018, 0.4697]], "relaxed_in": "r²SCAN", "starting_structure": "a measured one from the Crystallography Open Database"}, "ground_state": {"method": "r²SCAN", "program": "dft", "energy_above_hull_meV_per_atom": 0, "magnetic_order": "none"}, "notes_on_the_results": {"notes": ["Holes, whose edge lies at a point near k = (0.3, 0, 0.04): 1.95 mₑ at 3° from c, 5.06 along b and 57 at 3° from the normal to the bc plane, with a harmonic mean of 4.12. Their density-of-states mass, with all bands and valleys, is 6.15 mₑ. At the edge's own wavevector, the next band lies 0.17 eV lower. Among the states within 0.1 eV of the edge, that vertical distance falls to zero."], "on_the_method": {"known_error": "We have no test on bands as narrow as its electrons' and holes', whose masses depend strongly on the functional, and whose real carriers often hop as small polarons."}}, "run_times": {"this_property": ["r²SCAN single point with band energies, 7 runs (44 atoms, 18 k-points): from 11 s (bands at 2 k-points) to 2.0 min (bands at 255 k-points) on 16 vCPUs (AMD EPYC), summing to 7.7 min.", "BoltzTraP2, band interpolation and Boltzmann transport (44 atoms, 18 bands, 488 irreducible k-points): 22 s on 4 vCPUs (AMD EPYC).", "Together these used 2.1 vCPU-hours."]}}